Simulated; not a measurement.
{"formula": "Sc2Co5CuB2", "space_group": "P4/mbm", "property": "electric field gradients and quadrupole couplings", "method": {"name": "r²SCAN", "program": "dft", "known_error": "In our tests on 74 crystals, none a known magnet or with a U, 83 quadrupole couplings lay typically 10% from the measured ones, but small ones can be far off, and in four salts with nearly degenerate d orbitals Fe's Mössbauer splittings were mostly 1.6 to 3 times too large."}, "notes": ["The gradients are for atoms at rest. Vzz is the tensor's principal value of largest size. A coupling is the size of eQVzz/h, for the isotope's tabulated quadrupole moment Q (Stone, IAEA, INDC(NDS)-0833, 2021). A site's number counts its element's sites in the structure's order.", "At Sc, Co1, Co2 and B, a coarser mesh of k-points may change the gradient by up to a quarter, or by 0.04 × 10²¹ V/m² where it is small.", "The gradients are those of the magnetic state, whose order, uneven filling of the orbitals or slight distortion can give a site a gradient or an asymmetry that the structure's symmetry forbids. Where it makes a site's atoms differ, the largest is given. An NQR line leaves out the hyperfine field of that order, which would split it.", "The remaining notes are on the crystal's structure and ground state.", "r²SCAN puts the magnetic metals Cr, Fe and Co too low in energy beside many of their compounds, so one that has been made can seem unstable, most of all where that element is among its competing phases.", "r²SCAN can give a metal moments that are too large, or that the real one lacks, and can choose the wrong order."], "caution": "Some of these results are doubtful; see the notes after them.", "values": {"sites": {"Sc": {"Vzz_1e21_V_per_m2": 3.07, "asymmetry": 0.97, "isotope": "45Sc", "quadrupole_coupling_size_MHz": 16.3, "highest_NQR_line_MHz": 3.15}, "Co1": {"Vzz_1e21_V_per_m2": 4.73, "asymmetry": 0.39, "isotope": "59Co", "quadrupole_coupling_size_MHz": 48.0, "highest_NQR_line_MHz": 10.1}, "Co2": {"Vzz_1e21_V_per_m2": -1.03, "asymmetry": 0.25, "isotope": "59Co", "quadrupole_coupling_size_MHz": 10.5, "highest_NQR_line_MHz": 2.23}, "Cu": {"Vzz_1e21_V_per_m2": 0.09, "asymmetry": 0.0, "Vzz_axis": "along c", "isotope": "63Cu", "quadrupole_coupling_size_MHz": 0.487, "highest_NQR_line_MHz": 0.243}, "B": {"Vzz_1e21_V_per_m2": 0.22, "asymmetry": 0.06, "isotope": "11B", "quadrupole_coupling_size_MHz": 0.22, "highest_NQR_line_MHz": 0.11}}}, "structure": {"cell": {"a": 8.652, "c": 2.944}, "sites": [["Sc", "4g", 0.1756, 0.6756, 0], ["Co", "2c", 0, 0.5, 0.5], ["Co", "8j", 0.0684, 0.22, 0.5], ["Cu", "2a", 0, 0, 0], ["B", "4g", 0.3775, 0.8775, 0]], "relaxed_in": "r²SCAN", "starting_structure": "a calculated one from the Alexandria database"}, "ground_state": {"method": "r²SCAN", "program": "dft", "energy_above_hull_meV_per_atom": 70, "magnetic_order": "antiferromagnetic"}, "notes_on_the_results": {"notes": ["By Löwdin's projections, Cu's d orbitals hold 9.67 electrons, and dxy + dx²−y² − (dxz + dyz)/2 − dz² is 0.00, with z along the axis of Vzz. These counts move charge from anions to cations, so they compare only between sites with like neighbours, and to about 0.03 electron. A positive imbalance makes Vzz more positive, but uneven p orbitals, which aren't counted, often outweigh it.", "Where the asymmetry is near 1, Vzz's sign and axis say little."]}, "run_times": {"this_property": ["r²SCAN single point with electric field gradients, 2 runs (20 atoms, spin-polarised): 58 s (384 k-points) and 3.2 min (832 k-points) on 16 vCPUs.", "r²SCAN single point (20 atoms, 384 k-points, spin-polarised): 96 s on 16 vCPUs (AMD EPYC).", "Together these used 92 vCPU-minutes."]}}